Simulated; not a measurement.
{"formula": "CaMnOSe", "space_group": "Cmc2_1", "property": "band gap and magnetic moments under pressure", "method": {"name": "r²SCAN, from cells of slightly less and more volume with the shape and atoms relaxed, at 0 K", "program": "dft", "known_error": "In our tests of r²SCAN on nine mostly stiff crystals without moments, the gap's dE/d ln V was on average 1.0 eV from the measured one and its dE/dP 7 meV per GPa, though a soft crystal's error per GPa can be many times that, and those tests say nothing of a magnet's slopes."}, "notes": ["The remaining notes are on the crystal's structure and ground state.", "r²SCAN can choose the wrong magnetic order, or give one to a crystal that really has none."], "caution": "Some of these results are doubtful; see the notes after them.", "values": {"gap_slope_with_pressure_meV_per_GPa": null, "gap_slope_with_log_volume_eV": null, "least_direct_gap_slope_with_log_volume_eV": null, "log_moment_slope_with_log_volume": 0.16, "hydrostatic_bulk_modulus_GPa": 64.9}, "structure": {"cell": {"a": 3.882, "b": 13.528, "c": 5.949}, "sites": [["Ca", "4a", 0, 0.1629, 0], ["Mn", "4a", 0, 0.4504, 0.1204], ["O", "4a", 0, 0.4262, 0.4495], ["Se", "4a", 0, 0.162, 0.4951]], "relaxed_in": "r²SCAN", "starting_structure": "a calculated one from the Open Quantum Materials Database"}, "ground_state": {"method": "r²SCAN", "program": "dft", "energy_above_hull_meV_per_atom": 0, "band_gap_eV": 2.46, "magnetic_order": "antiferromagnetic"}, "notes_on_the_results": {"notes": ["With 2% less and more volume (steps of 0.02 in ln V), and the shape and atoms relaxed, in the same magnetic order, the pressure changes by +1.35 and −1.25 GPa, which is a bulk modulus of 64.9 GPa. Each 1% of volume changes a by 0.31%, b by 0.38% and c by 0.31%.", "The r²SCAN gap changes by +23 meV when squeezed and by −39 meV when stretched. Those make no single slope. The squeezed side alone gives a dE/d ln V of −1.15 eV and the stretched side −1.93, and neither counts as a result.", "The least direct gap changes by +8 meV when squeezed and by −42 meV when stretched. Those make no single slope. The squeezed side alone gives a dE/d ln V of −0.41 eV and the stretched side −2.11, and neither counts as a result.", "The integral of the spin density's size, which is 1.17 μB per atom, changes by −0.33% when squeezed and by +0.31% when stretched, so d ln m/d ln V is 0.16.", "The remaining notes are on the crystal's structure and ground state.", "Without a U, the gap in r²SCAN of a compound with moments on an open d shell can be several times too narrow."]}, "run_times": {"this_property": ["r²SCAN relaxation in a fixed cell, 9 runs (16 atoms, 150 k-points, spin-polarised): from 21 s (1 step) to 89 s (2 steps) on 16 vCPUs, summing to 6.5 min.", "r²SCAN single point with band energies, 3 runs (16 atoms, 150 k-points, bands at 52 k-points, spin-polarised): 26 to 35 s each on 16 vCPUs (AMD EPYC), summing to 89 s.", "Together these used 2.1 vCPU-hours."]}}